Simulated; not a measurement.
{"formula": "YTiBO5", "space_group": "C2/c", "property": "elastic stiffness", "method": {"name": "r²SCAN, from the stresses under small strains with the atoms relaxed, at 0 K", "program": "dft", "known_error": "In our tests of r²SCAN on semiconductors and insulators without moments, the bulk modulus was typically 6% from the measured one (167 crystals), and the shear modulus 4%, mostly too high (57)."}, "notes": ["The remaining notes are on the crystal's structure and ground state.", "In a wide-gap oxide of Ti, V, Nb, Ta, Mo or W, the gap in r²SCAN is typically 0 to 15% below the measured edge of absorption, by our tests."], "caution": "Some of these results are doubtful; see the notes after them.", "values": {"bulk_modulus_GPa": null, "shear_modulus_GPa": null, "young_modulus_GPa": null, "poisson_ratio": null, "elastically_stable": null, "elastic_constants_GPa": null, "density_g_per_cm3": 4.61}, "structure": {"cell": {"a": 6.247, "b": 8.375, "c": 6.775, "beta": 112.21}, "sites": [["Y", "4e", 0, 0.3424, 0.25], ["Ti", "4a", 0, 0, 0], ["B", "4e", 0, 0.6815, 0.25], ["O", "4e", 0, 0.0827, 0.25], ["O", "8f", 0.1044, 0.2181, 0.6277], ["O", "8f", 0.1717, 0.4279, 0.909]], "relaxed_in": "r²SCAN", "starting_structure": "a calculated one from the Alexandria database"}, "ground_state": {"method": "r²SCAN", "program": "dft", "energy_above_hull_meV_per_atom": 79, "magnetic_order": "none"}, "notes_on_the_results": {"notes": ["A strain of about 1% moves atoms by up to 0.33 Å, and that cell ends about 4 meV per atom below the relaxed crystal. So the crystal is unstable, or only a small barrier keeps it from a lower structure, and there are no reliable elastic constants. Atoms of the site Y move furthest, one of them roughly along c, under the strain ε₅ = −1.5%, ε₆ = +1.5% (x along a and y in the plane of a and b).", "A linear fit to the stresses all the same gives, in GPa, C₁₁ = 323, C₁₂ = 112, C₁₃ = 90.5, C₂₂ = 447, C₂₃ = 136, C₃₃ = 304, C₄₄ = 28.2, C₅₅ = 114, C₆₆ = 83.8, C₁₅ = 51.7, C₂₅ = 9.1, C₃₅ = 0.9, C₄₆ = 61.4 (atoms relaxed under strains of about 1%, x along a and y in the plane of a and b). By those the crystal would be mechanically unstable, but such a fit can't show that it is. These numbers may be far off, and don't count as results.", "That fit includes the lower structure's stress, so its numbers aren't this crystal's."]}, "run_times": {"this_property": ["r²SCAN relaxation in a fixed cell for the elastic constants, 8 runs (16 atoms, 120 k-points): from 8 s (5 steps) to 29 s (8 steps) on 16 vCPUs, summing to 2.1 min."]}}